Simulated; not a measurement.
{"formula": "CaThSi2O7", "space_group": "C2", "property": "relaxed structure and formation energy", "method": {"name": "r²SCAN", "program": "our DFT code", "known_error": "On oxides and halides in our tests, it missed measured formation enthalpies by 0.07 eV per atom and volumes by 1% on average. Its competing phases and elements may have used any of our builds. Put on one zero, their energies agreed within 0.13 meV per atom in nine of ten, but about one magnetic run in fifty ended in another state."}, "notes": ["A learned potential took the relaxation's first steps, and DFT finished it. No distortion of lower symmetry was looked for, except any that an order of spins or orbitals brings, so the crystal may be unstable against one.", "The values with spin–orbit coupling rest on a further run, with no atom moved. All the others leave it out. In our tests on ThN and ThTe, the coupling raised the formation energy by 0.01 eV per atom in our DFT code, but by 0.06 and 0.03 in VASP.", "The hull is built from a list of measured and predicted phases of these elements, in the same method. Most of those were relaxed by a learned potential and then loosely by DFT, which in a few left the potential's cell as it was.", "In our tests the cohesive energies of Th to Cm missed by up to 1 eV per atom.", "A label such as O1 counts that element's sites, in the structure's order.", "The formation energy is relative to fcc Ca, fcc Th, diamond Si and O₂ molecules.", "Our list of phases has no other structure of this formula, so none was compared.", "Thorium has no stable isotope, so this crystal is radioactive.", "The gap in r²SCAN is typically 20 to 30% too narrow, by our tests."], "values": {"formation_energy_eV_per_atom": -3.421, "energy_above_hull_meV_per_atom": 46, "cohesive_energy_eV_per_atom": 6.81, "band_gap_eV": 5.25, "gap_is_direct": false, "least_direct_gap_eV": 5.27, "density_g_per_cm3": 4.81, "volume_Å3_per_atom": 13.82, "magnetic_order": "none", "formation_energy_with_spin_orbit_eV_per_atom": -3.423, "band_gap_with_spin_orbit_eV": 5.25, "least_direct_gap_with_spin_orbit_eV": 5.25, "dimensions_of_bonding": 3, "is_polar": true, "nearest_neighbours_Å": {"Si–O": 1.62, "Th–O": 2.3, "Ca–O": 2.34}, "neighbours": {"Ca": "6 O (2 at 2.34, 2 at 2.35 and 2 at 2.42 Å)", "Th": "6 O (2 at 2.30, 2 at 2.31 and 2 at 2.36 Å)", "Si": "4 O (1 at 1.62, 2 at 1.63 and 1 at 1.64 Å) [SiO₄ tetrahedron]", "O1": "2 Si at 1.64 Å (180° apart)", "O2, O3 and O4": "1 Si at 1.62 to 1.63 Å, 1 Th at 2.30 to 2.36 Å and 1 Ca at 2.34 to 2.42 Å"}, "shortest_distances_of_other_pairs_Å": {"Si–Si": 3.28, "Th–Si": 3.57, "Ca–Th": 3.58, "Ca–Si": 3.58}, "lowest_mixture_of_other_formulas": [{"formula": "ThSiO4", "space_group": "I4_1/amd", "share_of_atoms": 0.545, "formation_energy_eV_per_atom": -3.627, "structure_is_from": "the Materials Project"}, {"formula": "CaSiO3", "space_group": "P-1", "share_of_atoms": 0.455, "formation_energy_eV_per_atom": -3.277, "structure_is_from": "the Materials Project"}], "energy_above_that_mixture_meV_per_atom": 46}, "structure": {"cell": {"a": 7.049, "b": 9.202, "c": 4.781, "beta": 101.44}, "sites": [["Ca", "2a", 0, 0, 0], ["Th", "2a", 0, 0.6111, 0], ["Si", "4c", 0.2144, 0.3033, 0.4159], ["O", "2b", 0, 0.3031, 0.5], ["O", "4c", 0.1279, 0.8023, 0.2861], ["O", "4c", 0.2297, 0.4491, 0.228], ["O", "4c", 0.24, 0.1581, 0.2308]], "relaxed_in": "r²SCAN", "before_relaxation": {"source": "a calculated one from the Alexandria database", "space_group": "C2", "cell": {"a": 7.098, "b": 9.292, "c": 4.837, "beta": 101.64}, "sites": [["Ca", "2a", 0, 0, 0], ["Th", "2a", 0, 0.6134, 0], ["Si", "4c", 0.2132, 0.3026, 0.4141], ["O", "2b", 0, 0.2966, 0.5], ["O", "4c", 0.1277, 0.8025, 0.2879], ["O", "4c", 0.2245, 0.4496, 0.2277], ["O", "4c", 0.2407, 0.1586, 0.2268]]}}, "notes_on_the_results": {"notes": ["Through its 6 O, Ca shares edges with 3 Th, and corners with 6 Si. Through its 6 O, Th shares edges with 3 Ca, and corners with 6 Si. Through its 4 O, Si shares corners with 3 Ca, 3 Th and 1 Si (Si–O–Si 180°).", "No moments survive from a start with parallel spins.", "The band gap is indirect, from the zone-boundary point k = (0, 0, 0.5) to Γ. The least direct gap lies at Γ. Here k is in the reciprocal axes of the conventional cell."]}, "run_times": {"relaxation_and_ground_state": ["The learned potential PET-MAD, first guess at the structure, which DFT may not use (11 atoms): 15 s on 4 vCPUs (Intel Xeon).", "Our DFT code, r²SCAN single point, 3 runs (11 atoms): from 9 s (48 k-points) to 33 s (288 k-points) on 4 vCPUs (Intel Xeon), summing to 61 s.", "Our DFT code, r²SCAN relaxation (11 atoms, 75 k-points, 6 steps): 17 s on 4 vCPUs (Intel Xeon).", "Our DFT code, r²SCAN single point with band energies (11 atoms, 75 k-points, bands at 146 k-points): 11 s on 16 vCPUs (Intel Xeon).", "Our DFT code, r²SCAN single point with band energies (11 atoms, 75 k-points, bands at 16 k-points): 12 s on 4 vCPUs (Intel Xeon).", "Our DFT code, r²SCAN+SOC single point with band energies (11 atoms, 48 k-points, bands at 10 k-points): 5 s on 16 vCPUs (AMD EPYC).", "Together these used 11 vCPU-minutes."]}}